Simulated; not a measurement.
{"formula": "Ba2DyCu3O7", "space_group": "Pmmm", "property": "a calculation that gave no result", "of": {"calculation": "a search for hops in a learned potential", "settings": {"ion": "O", "by": "interstitial"}}, "method": {"name": "a search for hops in a learned potential, for the crystal as relaxed in r²SCAN", "program": "UPET 0.3.1, and our DFT code"}, "notes": ["The remaining notes are on the crystal's structure and ground state.", "Dy is calculated as trivalent, with its 4f electrons held in the core, so their moment and levels are left out. Its PAW file is pslibrary's, regenerated with an added f projector that was set by agreement with VASP.", "Without a U, r²SCAN can turn an insulating oxide or halide with moments into a metal.", "r²SCAN can give a metal moments that are too large, or that the real one lacks, and can choose the wrong order."], "structure": {"cell": {"a": 3.818, "b": 3.866, "c": 11.631}, "sites": [["Ba", "2q", 0, 0, 0.3178], ["Dy", "1a", 0, 0, 0], ["Cu", "1h", 0.5, 0.5, 0.5], ["Cu", "2t", 0.5, 0.5, 0.1449], ["O", "1d", 0.5, 0, 0.5], ["O", "2r", 0, 0.5, 0.1218], ["O", "2s", 0.5, 0, 0.1221], ["O", "2t", 0.5, 0.5, 0.341]], "relaxed_in": "r²SCAN", "starting_structure": "a calculated one from the Materials Project"}, "ground_state": {"method": "r²SCAN", "program": "our DFT code", "energy_above_hull_meV_per_atom": 9, "magnetic_order_without_4f_moments": "antiferromagnetic"}, "notes_on_the_results": {"notes": ["No barrier is given for interstitial O, since the search in the learned potential failed to reach the saddle of a hop that may decide the barrier. So DFT had no sound path to calculate. The search ran in the learned potential PET-OMat, in a supercell of 52 atoms that repeats every 7.6 Å, with the crystal's lattice held. The interstitial and its saddles were then relaxed again in a cell of 312 atoms (16.4 Å), whose energies are given. The interstitial can rest in several forms. Form A is at (0.00, 0.50, 0.50), with 2 Cu at 1.90 Å, 4 Ba at 2.78 Å and 8 O at 2.76 to 2.87 Å. Form B, which is 0.18 eV higher, is at (0.50, 0.50, 0.00), with 2 Cu at 1.89 Å, 4 Dy at 2.58 Å and 8 O at 2.52 Å. Form C, which is 0.64 eV higher, is at (0.31, 0.09, 0.50), with 1 Cu at 1.84 Å and 1 O at 1.43 Å. Energies are counted from the interstitial's lowest form. The interstitial's lowest hops are one from form A to form A, in which 2 atoms move together, by 2.72 and 2.72 Å, with its saddle at 0.63 eV (1.99 in the smaller cell); one from form A to form C, in which 2 atoms move together, by 3.58 and 2.72 Å, at 1.09 eV (1.50 in the smaller cell); one from form A to form A, in which 2 atoms move, but not in step, by 2.72 and 2.72 Å, at 1.16 eV; one from form A to form A, in which 2 atoms move, but not in step, by 2.66 and 2.66 Å, at 1.16 eV; one from form A to form C, in which 2 atoms move, but not in step, by 3.58 and 2.72 Å, at 1.29 eV. Of 30 candidate hops, 16 were followed to a saddle. As the potential relaxes them, without DFT, the hops that it followed to a saddle cross the crystal in the ab plane at 0.63 eV, which fails a check and may be far off. That figure doesn't count as a value. Halfway along, and roughly relaxed by the potential in the smaller cell, one hop whose saddle wasn't reached lies at 1.04 eV. The search broke down there, so that is no result. Its band had its highest image at 9.72 eV when given up, which is no result either. Every barrier, place, length and energy here, but the perfect crystal's, comes from structures that the learned potential relaxed and DFT didn't. Fixed settings of the search for hops, unless a run says otherwise: BFGS relaxes the defect's forms to 0.015 eV/Å or for 150 steps, whichever comes first. Each hop is first relaxed halfway along, in up to 5 of the roomiest ways past the atoms in between. Only hops that may bear on a barrier, and a few more, get a band, by one of those ways. Another way gets one only if its middle lies below that band's top, so a lower way can be missed. A band starts with 5 to 9 images between its ends, and has springs of 1 eV/Å² and the improved tangent. FIRE moves it to 0.3 eV/Å or for 25 steps, and then, with its top image climbing and looser limits for the others, to 0.04 eV/Å or for 80 steps. A band that passes a resting place is split there. A top image that hasn't settled is then moved on its own, by BFGS. A hop is given up if its ends relax to other places, if over 0.12 eV/Å is left on its top image, or if an atom jumps over 2.2 Å between images. In a larger cell BFGS relaxes each form and saddle to 0.01 eV/Å or for 110 steps, with a saddle kept from moving along its unstable mode, or along its band if none is found. It counts as lost there if its fastest atom's distance to one of its 4 nearest neighbours changes by over 0.3 Å. Any band still running 120 minutes into the search is stopped, and so is any relaxation at 180 minutes. Fixed settings of the denser bands in PET-OMat: up to 12 hops that still have no saddle, and may decide the easiest path or the barrier that was asked for, get such bands from two starts, and keep the lower. Those have 7 to 35 images between their ends, whatever number the run has set, and springs of 5 eV/Å². FIRE moves them whole for up to 250 steps, and only then do their top images climb, by BFGS. They are given up 220 minutes into the search, and in this potential the search's other two limits on time are 180 minutes longer than usual. Within one search, any second potential only recalculates the energies, with no atom moved, and its figures aren't given here."]}, "run_times": {"this_calculation": ["The learned potential PET-OMat, relaxations and nudged elastic bands for an interstitial's hops, then single points of the smaller cell in MACE-MPA-0 (53 atoms, at least 16 paths, minima and saddles relaxed again with 313 atoms): 4.1 h on 16 vCPUs (AMD EPYC)."]}}